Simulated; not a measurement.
{"formula": "HoHTe", "space_group": "P-6m2", "property": "electric field gradients and quadrupole couplings", "method": {"name": "r²SCAN", "program": "our DFT code", "known_error": "In our tests on 74 crystals, 83 quadrupole couplings of various elements lay typically 10% from the measured ones, and within 25% four times in five, though small ones can be far off."}, "notes": ["The gradients are for atoms at rest. Vzz is the tensor's principal value of largest size. A coupling is the size of eQVzz/h, for the isotope's tabulated quadrupole moment Q (Stone, IAEA, INDC(NDS)-0833, 2021).", "Spin–orbit coupling is left out, which can move the gradients at and beside Te. In our tests it moved some heavy elements' by next to nothing, and Bi's in Bi₂Se₃ by over half.", "Our tests had no ²H.", "Any hyperfine field from the 4f moments of Ho is left out.", "The remaining notes are on the crystal's structure and ground state.", "Ho is calculated as trivalent, with its 4f electrons held in the core, so their moment and levels are left out. Its PAW file is pslibrary's, regenerated with an added f projector that was set by agreement with VASP.", "The gap in r²SCAN is typically 20 to 30% too narrow, by our tests.", "With spin–orbit coupling a gap in r²SCAN is usually too narrow, so it needn't be nearer the real one than the gap without.", "The ground state's values with spin–orbit coupling are our DFT code's without it, plus the changes that VASP finds in r²SCAN, since our DFT code can't add it with our PAW files that hold 4f electrons in the core."], "caution": "The crystal's structure or ground state is in some doubt; see the notes after the results.", "structure": {"cell": {"a": 3.973, "c": 4.197}, "sites": [["Ho", "1a", 0, 0, 0], ["H", "1c", "1/3", "2/3", 0], ["Te", "1f", "2/3", "1/3", 0.5]], "relaxed_in": "r²SCAN", "starting_structure": "a calculated one from the Alexandria database"}, "values": {"sites": {"Ho": {"Vzz_1e21_V_per_m2": null}, "H": {"Vzz_1e21_V_per_m2": -0.38, "asymmetry": 0.0, "Vzz_axis": "along c", "isotope": "2H", "quadrupole_coupling_size_MHz": 0.026, "highest_NQR_line_MHz": 0.02}, "Te": {"Vzz_1e21_V_per_m2": 8.92, "asymmetry": 0.0}}}, "ground_state": {"method": "r²SCAN", "program": "our DFT code", "energy_above_hull_meV_per_atom": 0, "magnetic_order_without_4f_moments": "none"}, "notes_on_the_results": {"notes": ["In 10²¹ V/m², Vzz comes out as +4.59 (asymmetry 0.00) at Ho. That isn't given as a value, since the 4f electrons are frozen as a round shell, which leaves out their own gradient.", "The remaining notes are on the crystal's structure and ground state.", "The ground state's band edges weren't searched for again with spin–orbit coupling, so its gap with that may be too wide."]}, "run_times": {"this_property": ["Our DFT code, r²SCAN single point with electric field gradients (3 atoms, 900 k-points): 3 s on 4 vCPUs (AMD EPYC)."]}}